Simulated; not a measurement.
{"formula": "Rb3Sr2NpO6", "space_group": "C2/m", "property": "magnetic ground state among collinear orders", "method": {"name": "r²SCAN+U (U = 1 eV on Np)", "program": "dft", "known_error": "Our tests don't give its error for the magnetic order of a compound of Np or Pu, and it can choose the wrong order, or give one to a crystal that really has none."}, "notes": ["The moments are spins alone, and a site's is that within a sphere whose radius is about 0.4 of its atom's shortest bond.", "A label such as O1 counts that element's sites, in the structure's order.", "The values with spin–orbit coupling rest on a further run, with no atom moved and the spins started along c. All the others leave it out. A small change in an actinide's spin doesn't show that the coupling matters little.", "The moments on neptunium are the spins alone, without the orbital moment, which opposes the spin and is usually as large or larger. The real moments on neptunium, and their order, may be quite different, or they may vanish.", "With spin–orbit coupling a gap in r²SCAN+U is usually too narrow, so it needn't be nearer the real one than the gap without."], "caution": "Some of these results are doubtful; see the notes after them.", "structure": {"cell": {"a": 6.339, "b": 10.903, "c": 6.808, "beta": 107.82}, "sites": [["Rb", "2a", 0, 0, 0], ["Rb", "4g", 0, 0.3308, 0], ["Sr", "4h", 0, 0.1661, 0.5], ["Np", "2d", 0, 0.5, 0.5], ["O", "4i", 0.2694, 0, 0.684], ["O", "8j", 0.2069, 0.3558, 0.6822]], "relaxed_in": "r²SCAN+U (U = 1 eV on Np)", "starting_structure": "a calculated one from the Alexandria database"}, "values": {"magnetic_order": "ferromagnetic", "kind_of_order_is_decided_in_this_method": false, "net_moment_μB_per_formula_unit": 2.0, "magnetisation_T": 0.1, "site_moments_μB": {"Np": 1.88, "O1": -0.04, "O2": -0.04}, "with_spin_orbit": {"sizes_of_spin_moments_μB": {"Np": 1.73}, "net_spin_moment_μB_per_formula_unit": 1.87}, "without_it_on_the_same_k_points": {"sizes_of_spin_moments_μB": {"Np": 1.88}, "net_spin_moment_μB_per_formula_unit": 2.0}, "list_of_orders": [{"order": "parallel spins", "energy_meV_per_magnetic_atom": 0}, {"order": "spins opposed in none of the Np–Np pairs at 6.31 Å and all at 6.81 Å", "energy_meV_per_magnetic_atom": 0.0}, {"order": "spins opposed in half of the Np–Np pairs at 6.31 Å and none at 6.81 Å", "energy_meV_per_magnetic_atom": 0.1}, {"order": "spins opposed in half of the Np–Np pairs at 6.31 Å and all at 6.81 Å", "energy_meV_per_magnetic_atom": 0.1}, {"order": "spins opposed in all of the Np–Np pairs at 6.31 Å and none at 6.81 Å", "energy_meV_per_magnetic_atom": 0.4}]}, "ground_state": {"method": "r²SCAN+U", "program": "dft", "energy_above_hull_meV_per_atom": 0}, "notes_on_the_results": {"notes": ["By their coarse meshes of k-points, the list's energies can be several meV off.", "The lowest orders that were compared lie within 1 meV per magnetic atom of each other, so in this method the crystal would order only below about 10 K, if at all, unless other pairs of spins couple more strongly.", "The magnetic order is undecided, since the lowest states are too close to rank with confidence. One of them has opposed spins and no net moment, and the values are for another.", "This is the lowest state found from seven collinear starts. The list's distances and energies, per Np, are from rougher runs with fewer k-points, on the structure relaxed from parallel spins. With the full k-points, and relaxed only where that promised a gain, the best other state lies within 0.1 meV per Np of it. The gap depends on the order: in r²SCAN+U and on the same k-points, another state, with opposed spins and no net moment, has a gap that is 0.08 eV wider. The list leaves out further states, from +0.4 up.", "The electrons with a U may settle in several states, and this is the lowest that a search found in this cell."]}}